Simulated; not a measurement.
{"formula": "InAsO3", "space_group": "R3m", "property": "second-order optical susceptibility", "method": {"name": "r²SCAN perturbation theory to third order, for the electrons at low frequency with the ions held", "program": "The DFT code, with our own scripts for the figures over directions", "known_error": "In our tests on 17 crystals with gaps over 1.5 eV in r²SCAN, a main entry was typically 15% from the one measured with infrared light and at worst 3 times it, in NaNO₂, and small entries were far rougher."}, "notes": ["The response has local fields but no excitons, and keeps r²SCAN's own gap, which is about 3.4 eV on its k-mesh, though a mesh can miss the band edges.", "d is half of χ⁽²⁾, in Voigt's notation with x along a and z along c. Symmetry, and Kleinman's at low frequency, gives the entries that aren't listed, and all change sign in the inverted crystal.", "A powder's d is Kurtz and Perry's root mean square over orientations, which ignores phase matching. The largest d is a size, without its sign.", "Miller's ratio is the powder's d over the cube of the mean linear susceptibility.", "The remaining notes are on the crystal's structure and ground state.", "The gap in r²SCAN is typically 20 to 30% too narrow, by our tests."], "structure": {"cell": {"a": 5.813, "c": 7.986}, "sites": [["In", "3a", 0, 0, 0], ["As", "3a", 0, 0, 0.3554], ["O", "9b", 0.1885, 0.8115, 0.8898]], "relaxed_in": "r²SCAN", "starting_structure": "a calculated one from the Alexandria database"}, "values": {"powder_d_pm_per_V": 2.64, "largest_d_with_pump_and_harmonic_polarised_alike_pm_per_V": 6.24, "light_polarised_for_that_d": "along c", "d_pm_per_V": {"d33": 6.24, "d22": 0.98, "d31": -0.51}, "refractive_indices_for_light_polarised": {"across c": 1.897, "along c": 1.846}, "miller_ratio_pm_per_V": 0.162}, "ground_state": {"method": "r²SCAN", "program": "dft", "energy_above_hull_meV_per_atom": 39, "magnetic_order": "none"}, "run_times": {"this_property": ["r²SCAN DFPT Raman tensors and χ⁽²⁾ with their ground state (5 atoms, 4×4×4 k-mesh, 5×5×5 k-mesh for the density and further k-points of its own for the field's response): 15 s on 16 vCPUs (AMD EPYC)."]}}